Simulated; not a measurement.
{"formula": "Ca2CuAu3", "space_group": "Fmmm", "property": "optical response and colour of a metal", "method": {"name": "r²SCAN", "program": "dft", "known_error": "In our tests on 21 metals, its reflectance near 633 nm missed the measured one by 4 percentage points in the median, but by 19 to 28 in copper, TiN and AuAl₂, and in an earlier test by 38 in VN."}, "notes": ["The spectrum is that of independent particles, without local fields or spin–orbit coupling. The free electrons' damping isn't calculated, but taken as 0.1 eV. The transitions between bands are smeared by 0.1 eV, and their lifetimes, which would smooth peaks and dips, are left out.", "r²SCAN puts the filled d bands of Au too high, so any transitions from them begin too low, in a true metal by some tenths of an eV.", "The lowest plasmon is taken as the first energy at which ε₁ rises through zero with an ε₂ under 2, or under 5 if that zero is sharp. The strongest peak of energy loss can lie far higher. Over 8 eV ε₁ often grazes zero, so the plasmon can be many eV wide, and another zero could have counted. Its energy hasn't been tested against measurement."], "structure": {"cell": {"a": 7.272, "b": 9.126, "c": 15.76}, "sites": [["Ca", "8f", 0.25, 0.25, 0.25], ["Ca", "8g", 0.2484, 0, 0], ["Cu", "8i", 0, 0, 0.3329], ["Au", "8i", 0, 0, 0.1732], ["Au", "16m", 0, 0.2379, 0.413]], "relaxed_in": "r²SCAN", "starting_structure": "a calculated one from the Alexandria database"}, "values": {"unscreened_plasma_energy_of_free_electrons_eV": 4.87, "least_unscreened_plasma_energy_over_polarisations_eV": 4.38, "polarisation_of_plasmon_and_onset": "along c", "lowest_plasmon_eV": 8.33, "interband_onset_eV": null, "reflectance_percent": {"450 nm": 44, "550 nm": 53, "633 nm": 51, "650 nm": 50}, "permittivity_at_633_nm": {"ε1": -7.5, "ε2": 9.8}, "dip_in_reflectance": {"wavelength_nm": 700, "reflectance_percent": 48}, "interband_ε2": {"0.5 eV": 51, "0.75 eV": 13, "1 eV": 5.9, "1.25 eV": 7.1, "1.5 eV": 14, "2 eV": 8.6, "3 eV": 9.2, "5 eV": 4.7}, "plasmonic_quality_−ε1/ε2_at_633_nm": 0.76, "colour_CIELAB": {"L*": 78, "a*": -2, "b*": 7, "C*": 7}, "sunlight_absorbed_by_an_opaque_piece_percent": 38, "daylight_through_a_10_nm_film_percent": 42, "width_of_hyperbolic_range_eV": 0.29, "absorption_of_a_small_sphere_in_water_um2_per_um3": {"400 to 700 nm": 23, "700 to 1350 nm": 12}, "mean_interband_ε2_from_800_to_2500_nm": 13}, "ground_state": {"method": "r²SCAN", "program": "dft", "energy_above_hull_meV_per_atom": 47, "magnetic_order": "none"}, "notes_on_the_results": {"notes": ["A reflectance is a flat surface's at normal incidence, and the colour is that of its mirror reflection in daylight. They and ε are means over polarisations. The film is free-standing, and the sunlight is AM1.5G. The sphere is far smaller than the wavelength, and a value for a range is a mean over photon energy. The dip is the lowest clear local minimum from 390 to 750 nm, and its place is only rough.", "The crystal is so anisotropic that the film is calculated from the whole tensor of ε, and not from its mean. The film's value is the daylight that passes through flat grains which are much wider than the wavelength, averaged over all their orientations, for unpolarised light that falls face on. A single crystal 10 nm thick would pass 33 to 49%, depending on its orientation. A film whose grains are far smaller than its thickness would pass 42%, by Bruggeman's effective medium. We haven't tested either model of the grains against a measured film, and grains of a size between them can give a value outside both.", "The free electrons' plasma energy is 4.87 eV (4.4 along a, 4.9 along b and 5.3 along c). The plasmon is given for light polarised along c, where the crystal conducts best. With the transitions between bands, the lowest plasmon lies at 8.33 eV, where that polarisation's ε₁ rises through zero and ε₂, with the free electrons' part, is 1.6. By axis, the lowest plasmons are: 1.70 eV along a, 7.53 eV along b and none under 8 eV along c.", "Up to 8 eV, the mean ε₂ of the transitions between bands has local peaks of 16 at 1.6 eV and 9.7 at 2.8 eV. For light polarised along c, the ε₂ of the transitions between bands is already over 1 at 0.3 eV, the lowest energy that is looked at, so no onset is given. A clear window, in which it stays under 1 just above the plasmon, is looked for only where the plasmon lies under 5 eV.", "At 633 nm, by axis, ε is 4.1 + 1.4i along a, −13 + 14i along b and −13 + 14i along c. Depending on the polarisation, it reflects 13% along a, 71% along b and 70% along c, a contrast of 58 points.", "Between 0.5 and 5 eV, a small sphere of it in water absorbs with its most prominent peak at 1.50 eV, where its cross-section for each volume is 34 μm² per μm³ and ε is −3.4 + 1.9i for the polarisation that absorbs most. By 5 eV that cross-section has risen further, to 82. The sphere's plasmon needs ε₁ near −3.5 and a small ε₂.", "From 1.98 eV to 2.27 eV the crystal is hyperbolic: ε₁ is negative for one polarisation and positive for another, and in both larger in size than ε₂. The loss matters least at 2.16 eV, where ε is 8.2 + 2.7i along a, −10 + 8.5i along b and −9.9 + 8.6i along c. Its lower end is set by the negative ε₁, and just beyond it ε is −13 + 13i along b. Its upper end is set by the negative ε₁, and just beyond it ε is −7.4 + 7.4i along b."]}, "run_times": {"this_property": ["r²SCAN single point with independent-particle optics (12 atoms, 256 k-points, 192 bands, k·p interpolation between the k-points): 3.2 min on 4 vCPUs (AMD EPYC)."]}}